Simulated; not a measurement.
{"formula": "BiMg2SbO6", "space_group": "R3", "property": "Bader charges", "method": {"name": "r²SCAN, with Bader's analysis of the density", "program": "our DFT code", "known_error": "In our tests on over 100 crystals, our DFT code's and VASP's mean charges of an element differed by 0.01 e in the median, and by about 0.3 e at most, in perchlorates, where our DFT code's match a calculation with all the electrons."}, "notes": ["A Bader charge is not an oxidation state: in a salt it's usually smaller, and in an alloy it also counts how the atoms share the space.", "Our own script averages the atoms' charges, and gives any maximum of the density on a bond between two like atoms of a non-metal or metalloid to those atoms.", "The values leave out spin–orbit coupling.", "The remaining notes are on the crystal's structure and ground state.", "With spin–orbit coupling a gap in r²SCAN is usually too narrow, so it needn't be nearer the real one than the gap without."], "structure": {"cell": {"a": 5.369, "c": 14.557}, "sites": [["Bi", "3a", 0, 0, 0], ["Mg", "3a", 0, 0, 0.2142], ["Mg", "3a", 0, 0, 0.7261], ["Sb", "3a", 0, 0, 0.5196], ["O", "9b", 0.0004, 0.344, 0.7901], ["O", "9b", 0.0754, 0.7097, 0.2788]], "relaxed_in": "r²SCAN", "starting_structure": "a calculated one from the Alexandria database"}, "values": {"mean_charges_e": {"Bi": 1.97, "Mg": 1.76, "Sb": 3.0, "O": -1.41}, "mean_basin_volumes_Å3": {"Bi": 17.4, "Mg": 4.8, "Sb": 9.4, "O": 14.1}}, "ground_state": {"method": "r²SCAN", "program": "our DFT code", "energy_above_hull_meV_per_atom": 48, "magnetic_order": "none"}, "notes_on_the_results": {"notes": ["The remaining notes are on the crystal's structure and ground state.", "Without spin–orbit coupling, a wide gap in r²SCAN of an oxide of Bi is typically within about 10% of the measured edge of absorption."]}, "run_times": {"this_property": ["Our DFT code, r²SCAN single point with Bader charges (10 atoms, 7×7×7 k-mesh): 18 s on 4 vCPUs (AMD EPYC)."]}}